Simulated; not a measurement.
{"formula": "SbP3O9", "space_group": "Cc", "property": "band gap", "method": {"name": "HSE06, without phonons or spin–orbit coupling, but for the values that name the coupling", "program": "dft"}, "notes": ["HSE06's band edges were sought on its k-mesh, at points where the ground state's bands lie at or near their edges, and where its own levels pointed to a narrower gap. So a place that symmetry doesn't fix is usually taken from those bands, and is only rough.", "The change that spin–orbit coupling makes to the gap is from HSE06 made self-consistent with it.", "Coordinates of k are in the reciprocal axes of the conventional cell."], "caution": "The crystal's structure or ground state is in some doubt; see the notes after the results.", "values": {"band_gap_eV": 6.04, "gap_type": "indirect", "valence_top_at": "near k = (0, 0.4, 0)", "conduction_bottom_at": "zone-boundary point k = (1, 0, 0)", "least_direct_gap_eV": 6.13, "least_direct_gap_at": "zone-boundary point k = (1, 0, 0)", "band_gap_with_spin_orbit_eV": 5.97, "least_direct_gap_with_spin_orbit_eV": 6.05}, "structure": {"cell": {"a": 13.938, "b": 6.595, "c": 10.267, "beta": 124.76}, "sites": [["Sb", "4a", 0, 0.2667, 0], ["P", "4a", 0.17, 0.1424, 0.8796], ["P", "4a", 0.2449, 0.4263, 0.736], ["P", "4a", 0.3437, 0.0611, 0.6758], ["O", "4a", 0.0614, 0.2432, 0.8481], ["O", "4a", 0.1601, 0.0357, 0.2872], ["O", "4a", 0.1215, 0.5066, 0.1158], ["O", "4a", 0.2504, 0.3171, 0.8776], ["O", "4a", 0.2647, 0.2514, 0.6465], ["O", "4a", 0.248, 0.1035, 0.0682], ["O", "4a", 0.3408, 0.5755, 0.8029], ["O", "4a", 0.402, 0.0038, 0.3461], ["O", "4a", 0.42, 0.1045, 0.6219]], "relaxed_in": "r²SCAN", "starting_structure": "a calculated one from the Alexandria database"}, "ground_state": {"method": "r²SCAN", "program": "dft", "energy_above_hull_meV_per_atom": 0, "band_gap_eV": 5.17, "band_gap_with_spin_orbit_eV": 5.1, "magnetic_order": "none"}, "notes_on_the_results": {"notes": ["The remaining notes are on the crystal's structure and ground state.", "The crystal's relaxation moved far from the starting structure."], "on_the_method": {"known_error": "In our tests on 19 crystals other than halides to which it gave over 6 eV, HSE06 missed the measured gap, mostly an edge of absorption, by 0.65 eV on average, and was usually too narrow."}}, "run_times": {"this_property": ["HSE06 single point with band energies, 2 runs (26 atoms): 35 s (12 k-points, bands at 2 k-points) and 47 s (18 k-points, bands at 5 k-points) on 16 vCPUs (AMD EPYC).", "HSE06+SOC single point with band energies (26 atoms, 12 k-points, bands at 2 k-points): 2.7 min on 32 vCPUs (AMD EPYC).", "Together these used 1.8 vCPU-hours."]}}